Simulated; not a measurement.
{"series": "Loss of a proton from Mn(II) with 1 × L, at a net charge of 0", "what_changes": "the ligand L", "about": "These values are gathered from the members' own records, and the series may have further members that aren't given here. A pair of members is compared in the methods that have both. The methods disagree on it if two put it in opposite orders, each by more than any stated margin, and it's otherwise too close to tell if one is within that margin. Signs are counted likewise. A percentage is null where the mean size is within the margin. Agreement between methods doesn't show that they're right.", "quantities": [{"quantity": "pKa, with 12 outer waters", "methods_and_checks": ["Single points in def2-TZVPD and SMD water, with any CCSD(T) in a local approximation (DLPNO) and near its basis limit, on B3LYP-D4's structures and vibrations of the lowest forms that a learned potential proposed, at 25 °C. Any CCSD(T) has ωB97M-V's outer waters. All methods share their arrangements, which scatter by about 6 kJ/mol a solute, so small differences between members may be chance. Against 183 pKa values of complexes and oxoacids that were measured, or follow from measured constants, ωB97M-V's values with 12 outer waters were 1.6 powers of ten off on average (26% of their mean size), with a mean error of −0.3. The other methods' average misses were: PBE0-D3(BJ) 2.2, r²SCAN-D4 2.6, CCSD(T) 2.1 (on 81). Between like-charged cases that differ only in the ion or the ligand, the 1548 changes were off by 55% of their measured mean size, and 90% of the 1221 of a power of ten or more had the right sign. Within one oxidation state, the 563 changes were off by 80% of their measured mean size, and 85% of the 362 of a power of ten or more had the right sign. The check of ωB97M-V, whose marks were 2 powers of ten, 50% and 85%, was missed. "], "members": [{"member": "1-hydroxyethane-1,1-diphosphonate", "note": "[Mn(C₂H₆O₇P₂)(H₂O)₄] ⇌ [Mn(C₂H₅O₇P₂)(H₂O)₄]⁻ + H⁺.", "ωB97M-V": 6.1, "PBE0-D3(BJ)": 4.8, "r²SCAN-D4": 4.5}, {"member": "L-tartrate", "note": "[Mn(C₄H₄O₆)(H₂O)₃] ⇌ [Mn(C₄H₃O₆)(H₂O)₃]⁻ + H⁺.", "ωB97M-V": 7.6, "PBE0-D3(BJ)": 5.9, "r²SCAN-D4": 5.4}, {"member": "catecholate", "note": "[Mn(C₆H₄O₂)(H₂O)₄] ⇌ [Mn(C₆H₄O₂)(OH)(H₂O)₃]⁻ + H⁺.", "ωB97M-V": 10.6, "PBE0-D3(BJ)": 9.2, "r²SCAN-D4": 7.7}, {"member": "citrate", "note": "[Mn(C₆H₆O₇)(H₂O)₃] + H₂O ⇌ [Mn(C₆H₅O₇)(H₂O)₄]⁻ + H⁺.", "ωB97M-V": 2.6, "PBE0-D3(BJ)": 3.2, "r²SCAN-D4": 1.2}, {"member": "malonate", "note": "[Mn(C₃H₂O₄)(H₂O)₄] + H₂O ⇌ [Mn(C₃H₂O₄)(OH)(H₂O)₄]⁻ + H⁺.", "ωB97M-V": 11.3, "PBE0-D3(BJ)": 10.4, "r²SCAN-D4": 9.7}, {"member": "oxalate", "note": "[Mn(C₂O₄)(H₂O)₄] ⇌ [Mn(C₂O₄)(OH)(H₂O)₃]⁻ + H⁺.", "ωB97M-V": 10.2, "PBE0-D3(BJ)": 8.8, "r²SCAN-D4": 7.8}, {"member": "sulfate", "note": "[Mn(SO₄)(H₂O)₅] ⇌ [Mn(SO₄)(OH)(H₂O)₄]⁻ + H⁺.", "ωB97M-V": 11.5, "PBE0-D3(BJ)": 10.7, "r²SCAN-D4": 9.6}], "agreement": {"margin": 0.5, "all methods": {"on_each_member's_sign": {"agree": 7, "disagree": 0}, "on_each_pair's_order": {"agree": 19, "disagree": 0, "too_close_to_tell": 2}}, "PBE0-D3(BJ) against ωB97M-V": {"on_each_member's_sign": {"agree": 7, "disagree": 0}, "on_each_pair's_order": {"agree": 19, "disagree": 0, "too_close_to_tell": 2}, "mean_difference": -0.986, "mean_absolute_difference_as_percent_of_the_mean_size": 13.5, "mean_absolute_difference_in_changes_between_members_as_percent_of_their_mean_size": 21.4}, "r²SCAN-D4 against ωB97M-V": {"on_each_member's_sign": {"agree": 7, "disagree": 0}, "on_each_pair's_order": {"agree": 19, "disagree": 0, "too_close_to_tell": 2}, "mean_difference": -2.0, "mean_absolute_difference_as_percent_of_the_mean_size": 23.4, "mean_absolute_difference_in_changes_between_members_as_percent_of_their_mean_size": 16.7}}}, {"quantity": "pKa, with no outer waters", "methods_and_checks": ["Single points in def2-TZVPD and SMD water, with any CCSD(T) in a local approximation (DLPNO) and near its basis limit, on B3LYP-D4's structures and vibrations of the lowest forms that a learned potential proposed, at 25 °C. Each species' form was chosen by ωB97M-V, allowing for outer waters, and so needn't be its lowest without them, or in another method. Against 184 pKa values of complexes and oxoacids that were measured, or follow from measured constants, ωB97M-V's values with no outer waters were 3.7 powers of ten off on average (61% of their mean size), with a mean error of −1.6. The other methods' average misses were: PBE0-D3(BJ) 3.7, r²SCAN-D4 3.6, LC-ωPBE-D3(BJ) 3.8, CCSD(T) 4.3 (on 98). Between like-charged cases that differ only in the ion or the ligand, the 1583 changes were off by 91% of their measured mean size, and 87% of the 1256 of a power of ten or more had the right sign. Within one oxidation state, the 564 changes were off by 118% of their measured mean size, and 85% of the 363 of a power of ten or more had the right sign. The check of ωB97M-V, whose marks were 2 powers of ten, 50% and 85%, was missed. "], "members": [{"member": "1-hydroxyethane-1,1-diphosphonate", "note": "[Mn(C₂H₆O₇P₂)(H₂O)₄] ⇌ [Mn(C₂H₅O₇P₂)(H₂O)₄]⁻ + H⁺.", "ωB97M-V": 6.1, "PBE0-D3(BJ)": 8.7, "r²SCAN-D4": 7.4, "LC-ωPBE-D3(BJ)": 8.7}, {"member": "L-tartrate", "note": "[Mn(C₄H₄O₆)(H₂O)₃] ⇌ [Mn(C₄H₃O₆)(H₂O)₃]⁻ + H⁺.", "ωB97M-V": 11.0, "PBE0-D3(BJ)": 13.8, "r²SCAN-D4": 12.0, "LC-ωPBE-D3(BJ)": 14.0}, {"member": "catecholate", "note": "[Mn(C₆H₄O₂)(H₂O)₄] ⇌ [Mn(C₆H₄O₂)(OH)(H₂O)₂]⁻ + H₂O + H⁺.", "ωB97M-V": 11.4, "PBE0-D3(BJ)": 13.5, "r²SCAN-D4": 12.6, "LC-ωPBE-D3(BJ)": 13.4}, {"member": "citrate", "note": "[Mn(C₆H₆O₇)(H₂O)₃] + H₂O ⇌ [Mn(C₆H₅O₇)(H₂O)₄]⁻ + H⁺.", "ωB97M-V": 7.0, "PBE0-D3(BJ)": 10.5, "r²SCAN-D4": 8.3, "LC-ωPBE-D3(BJ)": 11.1}, {"member": "malonate", "note": "[Mn(C₃H₂O₄)(H₂O)₄] ⇌ [Mn(C₃H₂O₄)(OH)(H₂O)₃]⁻ + H⁺.", "ωB97M-V": 14.4, "PBE0-D3(BJ)": 15.8, "r²SCAN-D4": 14.3, "LC-ωPBE-D3(BJ)": 16.7}, {"member": "oxalate", "note": "[Mn(C₂O₄)(H₂O)₄] ⇌ [Mn(C₂O₄)(OH)(H₂O)₃]⁻ + H⁺.", "ωB97M-V": 11.4, "PBE0-D3(BJ)": 14.1, "r²SCAN-D4": 12.5, "LC-ωPBE-D3(BJ)": 14.1}, {"member": "sulfate", "note": "[Mn(SO₄)(H₂O)₅] ⇌ [Mn(SO₄)(OH)(H₂O)₄]⁻ + H⁺.", "ωB97M-V": 12.5, "PBE0-D3(BJ)": 14.7, "r²SCAN-D4": 13.1, "LC-ωPBE-D3(BJ)": 15.1}], "agreement": {"margin": 0.5, "all methods": {"on_each_member's_sign": {"agree": 7, "disagree": 0}, "on_each_pair's_order": {"agree": 17, "disagree": 1, "too_close_to_tell": 3}}, "PBE0-D3(BJ) against ωB97M-V": {"on_each_member's_sign": {"agree": 7, "disagree": 0}, "on_each_pair's_order": {"agree": 18, "disagree": 0, "too_close_to_tell": 3}, "mean_difference": 2.47, "mean_absolute_difference_as_percent_of_the_mean_size": 23.4, "mean_absolute_difference_in_changes_between_members_as_percent_of_their_mean_size": 22.6}, "r²SCAN-D4 against ωB97M-V": {"on_each_member's_sign": {"agree": 7, "disagree": 0}, "on_each_pair's_order": {"agree": 17, "disagree": 0, "too_close_to_tell": 4}, "mean_difference": 0.914, "mean_absolute_difference_as_percent_of_the_mean_size": 8.9, "mean_absolute_difference_in_changes_between_members_as_percent_of_their_mean_size": 16.0}, "LC-ωPBE-D3(BJ) against ωB97M-V": {"on_each_member's_sign": {"agree": 7, "disagree": 0}, "on_each_pair's_order": {"agree": 18, "disagree": 0, "too_close_to_tell": 3}, "mean_difference": 2.76, "mean_absolute_difference_as_percent_of_the_mean_size": 26.2, "mean_absolute_difference_in_changes_between_members_as_percent_of_their_mean_size": 21.5}}}]}